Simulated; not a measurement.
{"formula": "Co5Ni3", "space_group": "Cmmm", "property": "electric field gradients and quadrupole couplings", "method": {"name": "r²SCAN", "program": "our DFT code", "known_error": "In our tests on 74 crystals, none a known magnet or with a U, 83 quadrupole couplings lay typically 10% from the measured ones, but small ones can be far off, and in four salts with nearly degenerate d orbitals Fe's Mössbauer splittings were mostly 1.6 to 3 times too large."}, "notes": ["The gradients are for atoms at rest. Vzz is the tensor's principal value of largest size. A coupling is the size of eQVzz/h, for the isotope's tabulated quadrupole moment Q (Stone, IAEA, INDC(NDS)-0833, 2021). A site's number counts its element's sites in the structure's order.", "The gradients are those of the magnetic state, whose order, uneven filling of the orbitals or slight distortion can give a site a gradient or an asymmetry that the structure's symmetry forbids. Where it makes a site's atoms differ, the largest is given. An NQR line leaves out the hyperfine field of that order, which would split it.", "The remaining notes are on the crystal's structure and ground state.", "r²SCAN puts the magnetic metals Cr, Fe and Co too low in energy beside many of their compounds, so one that has been made can seem unstable, most of all where that element is among its competing phases.", "r²SCAN can give a metal moments that are too large, or that the real one lacks, and can choose the wrong order."], "caution": "Some of these results are doubtful; see the notes after them.", "structure": {"cell": {"a": 6.932, "b": 7.09, "c": 3.466}, "sites": [["Co", "2a", 0, 0, 0], ["Co", "4e", 0.25, 0.25, 0], ["Co", "4j", 0, 0.2476, 0.5], ["Ni", "2b", 0.5, 0, 0], ["Ni", "4h", 0.2541, 0, 0.5]], "relaxed_in": "r²SCAN", "starting_structure": "a calculated one from the Alexandria database"}, "values": {"sites": {"Co1": {"Vzz_1e21_V_per_m2": 1.76, "asymmetry": 0.58, "Vzz_axis": "along b", "isotope": "59Co", "quadrupole_coupling_size_MHz": 17.9, "highest_NQR_line_MHz": 3.7}, "Co2": {"Vzz_1e21_V_per_m2": 1.99, "asymmetry": 0.84, "Vzz_axis": "at 47° to its shortest bond (to Co)", "isotope": "59Co", "quadrupole_coupling_size_MHz": 20.3, "highest_NQR_line_MHz": 4.01}, "Co3": {"Vzz_1e21_V_per_m2": 1.54, "asymmetry": 0.96, "Vzz_axis": "along c", "isotope": "59Co", "quadrupole_coupling_size_MHz": 15.6, "highest_NQR_line_MHz": 3.01}, "Ni1": {"Vzz_1e21_V_per_m2": -0.52, "asymmetry": 0.19, "isotope": "61Ni", "quadrupole_coupling_size_MHz": 2.02, "highest_NQR_line_MHz": 1.02}, "Ni2": {"Vzz_1e21_V_per_m2": -0.56, "asymmetry": 0.45, "isotope": "61Ni", "quadrupole_coupling_size_MHz": 2.18, "highest_NQR_line_MHz": 1.13}}}, "ground_state": {"method": "r²SCAN", "program": "our DFT code", "energy_above_hull_meV_per_atom": 20, "magnetic_order": "ferromagnetic"}, "notes_on_the_results": {"notes": ["By Löwdin's projections, Co1's d orbitals hold 7.77 electrons, and dxy + dx²−y² − (dxz + dyz)/2 − dz² is +0.08, with z along the axis of Vzz; Co2's d orbitals hold 7.73 electrons, and dxy + dx²−y² − (dxz + dyz)/2 − dz² is +0.07, with z along the axis of Vzz; Co3's d orbitals hold 7.73 electrons, and dxy + dx²−y² − (dxz + dyz)/2 − dz² is +0.06, with z along the axis of Vzz. These counts move charge from anions to cations, so they compare only between sites with like neighbours, and to about 0.03 electron. A positive imbalance makes Vzz more positive, but uneven p orbitals, which aren't counted, often outweigh it.", "The gradient at Ni1 and Ni2 is less sure than the known error says. In our repeats of gradients over 0.3 × 10²¹ V/m² that passed our other checks, our DFT code's and VASP's sizes differed by over a quarter at 17 of 48 sites of Ni and 12 of 44 of Ir, against 4% of all others.", "At Ni1 and Ni2, a coarser mesh of k-points may change the gradient by up to a quarter, or by 0.04 × 10²¹ V/m² where it is small.", "Where the asymmetry is near 1, Vzz's sign and axis say little."]}, "run_times": {"this_property": ["Our DFT code, r²SCAN single point with electric field gradients, 2 runs (8 atoms, spin-polarised): 88 s (2,106 k-points) and 2.5 min (4,608 k-points) on 16 vCPUs (AMD EPYC).", "Our DFT code, r²SCAN single point (8 atoms, 1,000 k-points, spin-polarised): 47 s on 16 vCPUs (AMD EPYC).", "Together these used 77 vCPU-minutes."]}}